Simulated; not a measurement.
{"formula": "Sc2ZrPdCu2Al3", "space_group": "Amm2", "property": "electric field gradients and quadrupole couplings", "method": {"name": "r²SCAN", "program": "our DFT code", "known_error": "In our tests on 74 crystals, 83 quadrupole couplings of various elements lay typically 10% from the measured ones, and within 25% four times in five, though small ones can be far off."}, "notes": ["The gradients are for atoms at rest. Vzz is the tensor's principal value of largest size. A coupling is the size of eQVzz/h, for the isotope's tabulated quadrupole moment Q (Stone, IAEA, INDC(NDS)-0833, 2021). A site's number counts its element's sites in the structure's order.", "The gradient at Pd is what is left of large parts that cancel. In our repeats of gradients over 0.3 × 10²¹ V/m² that passed our other checks, our DFT code's and VASP's sizes differed by over a quarter at 3 of 36 sites of Pd and 12 of 55 of Pt."], "caution": "Some of these results are doubtful; see the notes after them.", "values": {"sites": {"Sc": {"Vzz_1e21_V_per_m2": -2.29, "asymmetry": 0.08, "isotope": "45Sc", "quadrupole_coupling_size_MHz": 12.2, "highest_NQR_line_MHz": 2.61}, "Zr": {"Vzz_1e21_V_per_m2": -3.53, "asymmetry": 0.43, "isotope": "91Zr", "quadrupole_coupling_size_MHz": 15.0, "highest_NQR_line_MHz": 4.35}, "Pd": {"Vzz_1e21_V_per_m2": -5.6, "asymmetry": 0.51, "isotope": "105Pd", "quadrupole_coupling_size_MHz": 89.4, "highest_NQR_line_MHz": 25.6}, "Cu": {"Vzz_1e21_V_per_m2": -2.25, "asymmetry": 0.9, "Vzz_axis": "along a", "isotope": "63Cu", "quadrupole_coupling_size_MHz": 12.0, "highest_NQR_line_MHz": 6.74}, "Al1": {"Vzz_1e21_V_per_m2": -1.24, "asymmetry": 0.71, "isotope": "27Al", "quadrupole_coupling_size_MHz": 4.39, "highest_NQR_line_MHz": 1.22}, "Al2": {"Vzz_1e21_V_per_m2": -0.78, "asymmetry": 0.31, "isotope": "27Al", "quadrupole_coupling_size_MHz": 2.77, "highest_NQR_line_MHz": 0.816}}}, "structure": {"cell": {"a": 4.092, "b": 11.395, "c": 6.548}, "sites": [["Sc", "4d", 0, 0.2114, 0], ["Zr", "2a", 0, 0, 0.3683], ["Pd", "2a", 0, 0, 0.7968], ["Cu", "4e", 0.5, 0.167, 0.2908], ["Al", "2b", 0.5, 0, 0.0393], ["Al", "4e", 0.5, 0.1223, 0.6653]], "relaxed_in": "r²SCAN", "starting_structure": "a calculated one from the Open Quantum Materials Database"}, "ground_state": {"method": "r²SCAN", "program": "our DFT code", "energy_above_hull_meV_per_atom": 20, "magnetic_order": "none"}, "notes_on_the_results": {"notes": ["By Löwdin's projections, Cu's d orbitals hold 9.66 electrons, and dxy + dx²−y² − (dxz + dyz)/2 − dz² is +0.01, with z along the axis of Vzz. These counts move charge from anions to cations, so they compare only between sites with like neighbours, and to about 0.03 electron. A positive imbalance makes Vzz more positive, but uneven p orbitals, which aren't counted, often outweigh it.", "At Sc, Zr, Pd, Al1 and Al2, a coarser mesh of k-points may change the gradient by up to a quarter, or by 0.04 × 10²¹ V/m² where it is small.", "Where the asymmetry is near 1, Vzz's sign and axis say little."]}, "run_times": {"this_property": ["Our DFT code, r²SCAN single point with electric field gradients, 2 runs (9 atoms): 16 s (1,300 k-points) and 29 s (2,560 k-points) on 16 vCPUs (AMD EPYC).", "Our DFT code, r²SCAN single point (9 atoms, 648 k-points): 51 s on 4 vCPUs (AMD EPYC).", "Together these used 15 vCPU-minutes."]}}